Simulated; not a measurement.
{"formula": "HfRuPdGa", "space_group": "I-4m2", "property": "orbital make-up of the electronic states", "method": {"name": "r²SCAN, with Löwdin's projections of the states", "program": "our DFT code", "known_error": "In our tests on 61 crystals, our DFT code and VASP agreed within 0.05 eV on a centre and 1 point on a share nine times in ten, but another choice of orbitals often changes a share by 10 to 60% of itself, and typically moves a centre by 0.1 eV, or by 0.3 for an early metal's d and 0.7 for a metal's p."}, "notes": ["Our DFT code projects the states on free atoms' orbitals, made orthogonal by Löwdin's method, and our own script averages over energy, so counts and shares are approximate.", "A shell's centre is the mean energy of the middle 80% of its filled states, over all its element's atoms, and its marks are the means around their 10% and 90% points. Its count includes its share of the bonds, so a formally empty shell has one too.", "Energies are from the Fermi level, and states are counted down to −12 eV, or −17 for Hf 5d, Ga 4s and Ga 4p. A shell may have gaps between its marks, so its centre is a mean and needn't be a level. Weight in a distant band can pull a mark far out, and the centre too.", "Densities of states are of both spins, and are converged to about 5%, except beside narrow peaks and in dips. Those at the Fermi level are averaged over about 0.1 eV, so beside a steep edge they take in its tail.", "The rest of the states lies in shells that aren't named, such as most elements' outer s, or in no orbital, as between the atoms. Most metals' empty p shells aren't projected on, so their neighbours' counts and shares take in part of that weight.", "These states are calculated without spin–orbit coupling, which would split Hf 5d."], "values": {"filled_shells": {"Hf 5d": {"electrons_per_atom": 2.9, "centre_eV": -3.12, "lower_mark_eV": -6.3, "upper_mark_eV": -0.8}, "Ru 4d": {"electrons_per_atom": 7.5, "centre_eV": -2.26, "lower_mark_eV": -4.7, "upper_mark_eV": -1.1}, "Pd 4d": {"electrons_per_atom": 9.1, "centre_eV": -4.2, "lower_mark_eV": -5.3, "upper_mark_eV": -2.2}, "Ga 4s": {"electrons_per_atom": 1.1, "centre_eV": -7.3, "lower_mark_eV": -8.8, "upper_mark_eV": -2.1}, "Ga 4p": {"electrons_per_atom": 2.3, "centre_eV": -3.64, "lower_mark_eV": -5.9, "upper_mark_eV": -0.9}}, "states_at_the_fermi_level_per_eV_per_atom": 0.24, "mean_states_per_eV_per_atom_in_ranges_from_the_fermi_level": {"−1.5 to 0 eV": 0.59, "−0.3 to 0 eV": 0.26, "0 to 0.3 eV": 0.27, "0 to 1.5 eV": 0.5}, "shares_at_the_fermi_level_percent": {"Hf 5d": 30, "Ru 4d": 28, "Ga 4p": 20, "Pd 4d": 12, "Ga 4s": 2, "the rest": 9}, "states_at_the_fermi_level_per_eV_per_atom_of_its_element": {"Hf 5d": 0.29, "Ru 4d": 0.27, "Pd 4d": 0.12, "Ga 4s": 0.015, "Ga 4p": 0.19}}, "structure": {"cell": {"a": 4.225, "c": 6.983}, "sites": [["Hf", "2a", 0, 0, 0], ["Ru", "2c", 0, 0.5, 0.25], ["Pd", "2d", 0, 0.5, 0.75], ["Ga", "2b", 0, 0, 0.5]], "relaxed_in": "r²SCAN", "starting_structure": "a calculated one from the Alexandria database"}, "ground_state": {"method": "r²SCAN", "program": "our DFT code", "energy_above_hull_meV_per_atom": 68, "magnetic_order": "none"}, "notes_on_the_results": {"notes": ["Within 1.5 eV of the Fermi level the density of states, per eV and atom and averaged over about 0.1 eV, is highest (1.25) at the lower end of that range. Within 1.5 eV of the Fermi level it is lowest (0.085) at the upper end of that range."]}, "run_times": {"this_property": ["Our DFT code, r²SCAN single point with density of states (4 atoms, 10×10×10 k-mesh, 19×19×19 k-mesh for the density of states): 67 s on 4 vCPUs (AMD EPYC)."]}}